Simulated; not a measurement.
{"reaction": "BH2I → BHI + H", "what": "Loss of H from iodoborane as a radical, in the gas", "about": "Each species is calculated as one uncharged molecule in vacuum, in its lowest form found, whatever its form in a real solid, liquid or vapour. Molecules are chosen to fill series, and some have never been made.", "series": ["Loss of H from MH2I as a radical, in the gas", "Loss of X from BIX2 as a radical, in the gas", "Loss of H from BH2Z as a radical, in the gas", "Loss of H from BHₙI₃₋ₙ as a radical, in the gas"], "method": {"program": "The DFT code, in Gaussian basis sets, with all electrons and scalar relativity (X2C).", "structures": "Shapes, conformers and spins were searched with the learned potential OrbMol-v2. The lowest few of each spin were then relaxed in PBE0-D3(BJ), which also gave the harmonic vibrations. That used x2c-TZVPPall on C and H, and the energies' basis on other atoms.", "energies": "Single points on those structures, each with a search for lower electronic states, in x2c-TZVPPall (quadruple zeta from K on) with added diffuse functions, and with no counterpoise correction. Open shells are unrestricted, and so is a singlet where that lowers it. Each species has the spin that is lowest in ωB97M-V, which is the main method. ωB97M(2) is a double hybrid.", "CCSD(T)": "On restricted Hartree–Fock orbitals, in x2c-TZVPPall, plus MP2's change on going to x2c-QZVPPall with added diffuse functions. Hf to Hg instead have cc-pwCVTZ-PP and cc-pwCVQZ-PP, with core potentials. The valence is correlated, with any shells just under it, and the rest is frozen. It isn't extrapolated to a complete basis.", "thermal_terms": "An ideal gas at 1 bar, of rigid rotors with PBE0-D3(BJ)'s unscaled harmonic vibrations. The entropy of modes under about 100 cm⁻¹ is damped by Grimme's formula. Only one conformer counts, so entropies and free energies of floppy molecules are rough. All the methods share these terms, and the spin–orbit shift.", "charges_and_bond_orders": "Intrinsic charges and spin populations come from the DFT code's own form of intrinsic atomic orbitals, and bond orders are Wiberg–Mayer indices in similar orbitals.", "spin_orbit_coupling": "Its shift is that of self-consistent two-component PBE0, in a triple-zeta basis with spin–orbit core potentials on heavy atoms. A light degenerate radical has its first-order lowering instead, and a free F, Cl or Br atom has its hydride's shift plus that lowering (an atom's from the DFT code's built-in PBE atom)."}, "check_against_measurements": "This reaction counts as unchecked, as the check had too few cases like it. On 36 measured main-group bond enthalpies (nearly all to H, halogens or alkyls, and none of them to Ga or In), ωB97M-V is off by a mean of 10 kJ/mol (3.1%), and passes the marks that were set beforehand.", "check_of_the_search": "Of 139 random reactions that were searched again, with 2.5 times the effort and other random starts, 0 of 263 species and 2 of 32 saddles came out over 4 kJ/mol lower. The largest fall in a barrier was 41 kJ/mol (13%). The reaction enthalpies moved by a mean of 0.1 kJ/mol (0.04%). That leaves out 1 whose repeat hadn't ended.", "products_less_reactants": {"enthalpy_at_298_K_kJ_per_mol": {"ωB97M-V": 439.0, "PBE0-D3(BJ)": 416.4, "r²SCAN-D4": 411.6, "ωB97M(2)": 435.5, "CCSD(T)": 431.7}, "agreement": "The 5 values agree on its sign. They span 27 kJ/mol, or 6% of ωB97M-V's.", "its_parts_kJ_per_mol": {"ωB97M-V electronic energy": 461.8, "spin–orbit shift": -0.3, "PBE0-D3(BJ) zero-point energy": -28.5, "heating to 298 K": 6.0}, "PBE0-D3(BJ)_entropy_at_298_K_J_per_mol_K": 120, "ωB97M-V_Gibbs_energy_at_1_bar_kJ_per_mol": {"298 K": 403, "500 K": 378, "700 K": 352}, "D3(BJ)_dispersion's_part_of_PBE0's_value_kJ_per_mol": 0.8}, "the_broken_bond_in_PBE0-D3(BJ)": {"ligand": "H", "distances_Å": {"B–H": 1.187}, "bond_order": 0.98, "relaxed_force_constant_N_per_m": 392, "ligand's_intrinsic_charge_e": 0.04, "ligand's_Bader_charge_e": -0.62, "electronic_energy_to_part_the_unrelaxed_fragments_kJ_per_mol": 441, "their_relaxation_afterwards_kJ_per_mol": {"the rest": -2, "the ligand": 0}}, "ceilings_on_the_rate": {"method": "A rough ceiling, as no path was searched: the equilibrium constant, times the rate at which the two products would rejoin if every collision of hard spheres 5 Å across did so, and at most kT/h. A barrier to rejoining, a change of spin or the need to line up makes the real rate lower, perhaps by powers of ten. It's the forward rate alone, in the high-pressure limit, so a small molecule at a reactor's pressure can be far slower, and a surface far faster. The rates aren't checked against measurements, and an error of 10 kJ/mol changes one 8-fold at 300 °C. The methods share their entropies, whose error can be tenfold too, and isn't in the spread.", "200 °C": {"log10_of_the_rate_per_s": {"ωB97M-V": -31.5, "PBE0-D3(BJ)": -29.0, "r²SCAN-D4": -28.5, "ωB97M(2)": -31.2, "CCSD(T)": -30.7}, "spread_across_methods_in_powers_of_ten": 3.0, "in_ωB97M-V": {"set_by": "the products' parting", "ΔH_kJ_per_mol": 442, "log10_of_the_prefactor_of_exp(−ΔH/RT)_per_s": 17.2}}, "300 °C": {"log10_of_the_rate_per_s": {"ωB97M-V": -23.1, "PBE0-D3(BJ)": -21.0, "r²SCAN-D4": -20.6, "ωB97M(2)": -22.7, "CCSD(T)": -22.4}, "spread_across_methods_in_powers_of_ten": 2.5, "in_ωB97M-V": {"set_by": "the products' parting", "ΔH_kJ_per_mol": 443, "log10_of_the_prefactor_of_exp(−ΔH/RT)_per_s": 17.3}}, "400 °C": {"log10_of_the_rate_per_s": {"ωB97M-V": -17.1, "PBE0-D3(BJ)": -15.3, "r²SCAN-D4": -15.0, "ωB97M(2)": -16.8, "CCSD(T)": -16.5}, "spread_across_methods_in_powers_of_ten": 2.1, "in_ωB97M-V": {"set_by": "the products' parting", "ΔH_kJ_per_mol": 444, "log10_of_the_prefactor_of_exp(−ΔH/RT)_per_s": 17.3}}}, "species": [{"species": "BH2I", "name": "iodoborane", "formula": "H2BI", "spin": "singlet", "starts_relaxed": {"by the learned potential": 16, "by DFT, until clearly higher": 3}, "in_PBE0-D3(BJ)": {"bonds_to_the_centre": [{"ligand": "H", "count": 2, "distances_Å": {"B–H": 1.187}, "bond_order": 0.98, "relaxed_force_constant_N_per_m": 392, "ligand's_intrinsic_charge_e": 0.04}, {"ligand": "I", "count": 1, "distances_Å": {"B–I": 2.1}, "bond_order": 1.42, "relaxed_force_constant_N_per_m": 244, "ligand's_intrinsic_charge_e": 0.09}], "angles_degrees": {"H–B–H": [125], "H–B–I": [118]}, "centre's_charge_e": {"intrinsic": -0.18, "Bader": 1.59}, "dipole_moment_D": 0.41, "highest_filled_level_eV": -7.59, "orbital_gap_eV": 5.37, "zero_point_energy_kJ_per_mol": 52.8, "entropy_at_298_K_J_per_mol_K": 254, "strongest_harmonic_infrared_bands_[cm⁻¹,km/mol]": [[608, 41], [927, 12], [1163, 104], [2623, 94], [2750, 51]], "atoms_Å": "B 0.000 0.000 0.000; H 0.281 -0.748 -0.878; H 0.011 1.183 -0.094; I -0.555 -0.828 1.848"}}, {"species": "BHI", "name": "hydridoiodoboron", "formula": "HBI", "spin": "doublet", "⟨S²⟩_in_ωB97M-V": 0.753, "starts_relaxed": {"by the learned potential": 8, "by DFT, until clearly higher": 3}, "in_PBE0-D3(BJ)": {"bonds_to_the_centre": [{"ligand": "H", "count": 1, "distances_Å": {"B–H": 1.192}, "bond_order": 0.98, "relaxed_force_constant_N_per_m": 381, "ligand's_intrinsic_charge_e": 0.04}, {"ligand": "I", "count": 1, "distances_Å": {"B–I": 2.075}, "bond_order": 1.54, "relaxed_force_constant_N_per_m": 252, "ligand's_intrinsic_charge_e": 0.16}], "angles_degrees": {"H–B–I": [124]}, "centre's_charge_e": {"intrinsic": -0.2, "Bader": 0.91}, "centre's_intrinsic_spin_population": 0.93, "dipole_moment_D": 0.5, "highest_filled_level_eV": -6.08, "orbital_gap_eV": 3.63, "zero_point_energy_kJ_per_mol": 24.3, "entropy_at_298_K_J_per_mol_K": 259, "strongest_harmonic_infrared_bands_[cm⁻¹,km/mol]": [[634, 50], [770, 14], [2654, 71]], "atoms_Å": "B 0.000 0.000 0.000; H 0.880 -0.785 -0.169; I -0.451 0.882 1.823"}}, {"species": "H", "name": "hydrogen atom", "formula": "H", "smiles": "[H]", "spin": "doublet", "⟨S²⟩_in_ωB97M-V": 0.75}], "run_times": ["search over shapes, conformers and spins, with the learned potential OrbMol-v2, 2 runs (3 to 4 atoms): 8 to 11 s each on 4 vCPUs (AMD EPYC).", "PBE0-D3(BJ) relaxations and vibrations, in the DFT code, 3 runs (1 to 4 atoms): 4 to 79 s each on 4 vCPUs (AMD EPYC, Intel Xeon).", "single points in four functionals, with PBE0's charges and bond orders, in the DFT code, 3 runs (1 to 4 atoms): 7 to 32 s each on 4 vCPUs (AMD EPYC, Intel Xeon).", "PBE0 single points without and with spin–orbit coupling, in the DFT code, 3 runs (1 to 4 atoms): 3 to 13 s each on 4 vCPUs (AMD EPYC).", "CCSD(T) in a triple-zeta basis, and MP2 in a quadruple-zeta one, in the DFT code, 3 runs (1 to 4 atoms): 2 to 13 s each on 4 vCPUs (AMD EPYC).", "PBE0-D3(BJ) single points of the two unrelaxed fragments, in the DFT code (3 atoms): 7 s on 4 vCPUs (AMD EPYC)."]}